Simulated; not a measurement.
{"molecule": "MnH", "what": "The cross section and rate for the ionisation of manganese monohydride by electrons, with its polarisability, in the gas", "formula": "HMn", "about": "Each species is calculated as one molecule in vacuum, in its lowest form found. Molecules are chosen to fill series, and some have never been made.", "series": ["The ions of MH, in the gas", "The ions of MnX, in the gas", "The ions of MnH(CO)ₙ, in the gas"], "method": {"structure": "The lowest form found of the neutral, a septet, from starts that the learned potential OrbMol-v2 proposed. It was relaxed in ωB97X-D3(BJ), in PySCF.", "cross_section": "The binary-encounter-Bethe (BEB) model of Kim and Rudd (Phys. Rev. A 50, 3954), a formula with no fitted constant, on the binding and kinetic energies of Hartree–Fock orbitals from PySCF 2.15.1. Those are in def2-TZVP. The level with the largest share (99%) of the orbital that ωB97X-D3(BJ)'s ion lacks is moved to ωB97M-V's vertical ionisation energy, as is any that lies above that, and the others keep Hartree–Fock's energies, which are often too deep. The rates depend strongly on those levels, so they're rougher than the peak. It's the total over all the ions that a collision gives, but leaves out excitation followed by autoionisation. Orbitals of like energies are listed together. Atoms beyond Ne have that basis uncontracted, and SBKJC core potentials, after Huo and Kim (Chem. Phys. Lett. 319, 576). Ionisation from those cores is left out.", "on_G₀W₀'s_levels": "The same sum, on ωB97X-D3(BJ)'s orbitals in that basis, with their binding energies from PySCF's G₀W₀ (density-fitted, by analytic continuation), and with no level moved. Each estimates a band of the photoelectron spectrum, without spin–orbit coupling, though beyond about 20 eV a real band often breaks up into satellites. Levels that DFT puts deeper than 40 eV only keep DFT's energies, and are marked so. A level's make-up is Löwdin's, in the free atoms' orbitals. Each spin has levels of its own, which only roughly stand for the ion's multiplets.", "dipole_and_polarisability": "ωB97M-V without its VV10 term, in PySCF, with all electrons in x2c-TZVPPall and diffuse functions. The polarisability is the electronic part alone, from the dipole in small static fields."}, "checks_against_measurements": ["On 1 measured peak cross section of a transition metal's compound, BEB on Hartree–Fock's levels is off by 0.30 Å² (2.0%), but that is too few to judge. BEB on G₀W₀'s levels is off by 9.7%.", "The rates, and the cross sections away from the peak, aren't checked.", "On 23 measured first photoelectron bands of transition metals' compounds (mostly closed shells), G₀W₀ is off by a mean of 0.25 eV (2.6%) and at most 0.7 eV, which passes the limit of 5% that was set beforehand. Their deeper levels aren't checked.", "On 16 measured polarisabilities (of hydrides, halides, three metallocenes and OsO4), ωB97M-V is off by a mean of 0.31 Å³ (3.6%), which passes the limit of 6% that was set beforehand, as do its trends. It had no case like this one, so this counts as unchecked."], "doubts": ["Some of these results are doubtful; see the notes after them."], "vertical_ionisation_energy_eV": {"ωB97M-V": 7.06, "PBE0-D3(BJ)": 7.1, "r²SCAN-D4": 7.17, "B2GP-PLYP-D3(BJ)": 7.06, "CCSD(T)": 7.12}, "Hartree–Fock_orbitals_[binding_eV,kinetic_eV,electrons]": [[7.0, 13.6, 1, "moved to the ionisation energy"], [10.2, 14.5, 1], [10.9, 19.0, 1], [17.3, 171.6, 5], [60.6, 92.3, 3], [75.3, 94.7, 3], [99.6, 50.4, 1], [111.9, 51.3, 1]], "BEB_cross_section_Å²": {"8 eV": 0.234, "10 eV": 0.713, "12 eV": 1.35, "15 eV": 2.22, "20 eV": 3.24, "30 eV": 4.3, "50 eV": 4.75, "70 eV": 4.64, "100 eV": 4.32, "200 eV": 3.38, "500 eV": 2.06, "1000 eV": 1.29}, "its_peak": {"eV": 51, "Å²": 4.75}, "BEB_rate_coefficient_for_Maxwellian_electrons_m³_per_s": {"kT = 2 eV": {"value": 8e-16, "with_the_methods'_highest_and_lowest_ionisation_energies": [7.4e-16, 8e-16]}, "kT = 3 eV": {"value": 3.7e-15, "with_the_methods'_highest_and_lowest_ionisation_energies": [3.6e-15, 3.7e-15]}, "kT = 5 eV": {"value": 1.5e-14, "with_the_methods'_highest_and_lowest_ionisation_energies": [1.4e-14, 1.5e-14]}, "kT = 10 eV": {"value": 5.1e-14, "with_the_methods'_highest_and_lowest_ionisation_energies": [5e-14, 5.1e-14]}}, "on_G₀W₀'s_levels": {"G₀W₀_levels_[binding_eV,kinetic_eV,electrons,make-up]": [[7.1, 17.0, 1, "45% Mn 4s, 37% H 1s"], [10.0, 20.4, 1, "66% H 1s, 23% Mn 4s"], [10.7, 34.1, 1, "47% Mn 4s, 42% H 1s"], [13.6, 173.6, 2, "99% Mn 3d"], [13.8, 145.9, 1, "87% Mn 3d"], [14.0, 173.7, 2, "99% Mn 3d"], [55.9, 92.3, 3, "100% Mn 3p", "DFT's"], [62.6, 94.3, 3, "100% Mn 3p", "DFT's"], [88.9, 50.3, 1, "100% Mn 3s", "DFT's"], [95.1, 51.1, 1, "100% Mn 3s", "DFT's"]], "BEB_cross_section_Å²": {"8 eV": 0.2, "10 eV": 0.63, "12 eV": 1.22, "15 eV": 2.05, "20 eV": 3.14, "30 eV": 4.27, "50 eV": 4.86, "70 eV": 4.86, "100 eV": 4.63, "200 eV": 3.74, "500 eV": 2.33, "1000 eV": 1.46}, "its_peak": {"eV": 58, "Å²": 4.89}, "BEB_rate_coefficient_for_Maxwellian_electrons_m³_per_s": {"kT = 2 eV": 7.2e-16, "kT = 3 eV": 3.4e-15, "kT = 5 eV": 1.4e-14, "kT = 10 eV": 5e-14}, "agreement": "Its first level, at 7.09 eV, is within 1% of ωB97M-V's vertical ionisation energy. Its peak is 3% above that on Hartree–Fock's levels, and its rate at kT = 3 eV is 8% below theirs."}, "in_ωB97M-V": {"dipole_moment_D": 1.16, "mean_polarisability_Å³": 8.61}, "atoms_in_ωB97X-D3(BJ)_Å": "Mn 0.000 0.000 0.000; H -0.739 -1.556 -0.300", "notes_on_the_results": {"doubts": ["The methods disagree on the spin of MnH: the quintet is lower in ωB97M-V, by up to 0.09 eV. The relaxed MnH is taken as the septet in every method."]}, "run_times": ["ωB97X-D3(BJ) relaxations of a neutral species, with its vibrations, and its single points in four functionals and with spin–orbit coupling, and its ions at that structure, its Hartree–Fock orbitals and its dipole in small fields, in PySCF (2 atoms): 216 s on 4 vCPUs (AMD EPYC).", "ωB97X-D3(BJ) single points of a neutral and its cation, with the neutral's Hartree–Fock orbitals and G0W0 levels, in PySCF (2 atoms): 13 s on 4 vCPUs (AMD EPYC)."]}